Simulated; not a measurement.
{"material": "amorphous Si₅₆B₂₅Ge₁₀Li₉ oxide", "nominal_atomic_percent": {"B": 9.12, "Ge": 3.65, "Li": 3.28, "O": 63.5, "Si": 20.44}, "how_its_cells_were_made": "The learned potential PET-MAD-S 1.6 cooled 6 melts of about 100 atoms (starting temperature 4100 to 4500 K) at 110 to 120 K/ps, with its pressure corrected to DFT's, to 45% of their starting temperature, and then to 300 K in a few ps. VASP, in r²SCAN+rVV10 without spin, then relaxed each glass's atoms and volume at 0 K. Springs kept the hot anions from pairing. So fast a quench leaves more disorder than a real glass has, and the composition may really crystallise or unmix.", "cell": "Number 4 of 6. One cell's values scatter about the glass's.", "atoms_in_the_cell": {"B": 10, "Ge": 3, "Li": 4, "O": 65, "Si": 21}, "structure": {"method": "A learned potential's quench, last relaxed in r²SCAN+rVV10 by our DFT code.", "cubic_cell_side_angstrom": 11.119, "positions_angstrom": {"B": [[5.73, 10.87, 9.86], [7.54, 4.72, 8.61], [9.82, 10.53, 1.0], [9.9, 0.18, 5.08], [0.11, 10.09, 8.2], [0.12, 3.48, 1.05], [4.94, 1.31, 5.09], [4.26, 4.81, 4.17], [1.08, 2.81, 3.32], [7.5, 10.59, 4.91]], "Ge": [[0.98, 6.07, 11.12], [8.54, 10.53, 9.54], [6.57, 3.41, 4.09]], "Li": [[2.79, 7.86, 1.5], [5.77, 5.1, 6.81], [1.05, 0.02, 1.5], [10.63, 3.89, 9.18]], "O": [[0.55, 8.24, 3.57], [7.37, 10.0, 3.72], [6.64, 4.32, 9.66], [7.02, 6.0, 7.97], [5.42, 4.53, 4.89], [0.38, 8.78, 7.8], [0.52, 3.5, 4.37], [9.22, 9.5, 11.1], [8.04, 10.0, 7.94], [4.18, 4.53, 2.81], [10.26, 10.36, 9.08], [5.92, 11.02, 1.83], [9.52, 7.56, 1.81], [1.66, 10.71, 3.53], [10.64, 1.31, 5.09], [3.02, 8.55, 7.98], [3.96, 0.49, 4.61], [6.9, 10.35, 10.31], [8.67, 11.02, 1.7], [10.11, 3.51, 6.55], [0.94, 11.05, 7.72], [10.45, 3.01, 0.01], [1.87, 9.21, 5.63], [4.66, 7.18, 9.57], [8.9, 4.96, 9.19], [8.14, 7.11, 10.66], [2.78, 6.41, 0.19], [6.51, 10.37, 5.84], [5.78, 1.87, 4.12], [3.98, 4.67, 9.79], [8.76, 5.71, 6.06], [1.27, 2.36, 6.76], [5.62, 8.77, 7.8], [7.22, 8.74, 1.49], [4.36, 6.56, 6.96], [0.94, 7.48, 1.17], [3.4, 0.53, 1.87], [5.09, 1.66, 6.39], [2.86, 4.55, 7.39], [3.97, 9.13, 1.35], [1.72, 6.8, 6.57], [7.55, 8.05, 6.29], [8.74, 1.16, 9.93], [4.65, 11.04, 10.69], [3.08, 0.83, 7.92], [1.35, 5.12, 9.54], [10.8, 9.81, 1.8], [6.68, 4.02, 2.44], [2.26, 2.15, 3.57], [10.67, 6.67, 10.29], [9.21, 7.32, 8.21], [5.25, 5.75, 0.73], [0.62, 4.74, 1.09], [8.1, 3.45, 4.86], [2.26, 2.68, 9.17], [3.22, 5.37, 4.85], [5.61, 0.14, 8.53], [8.56, 0.27, 5.25], [10.67, 0.42, 0.37], [5.13, 3.22, 0.45], [10.52, 10.09, 4.91], [4.94, 2.54, 8.83], [7.61, 3.78, 7.47], [0.47, 2.65, 2.1], [0.07, 1.82, 9.07]], "Si": [[2.9, 0.67, 3.41], [0.11, 2.66, 5.72], [7.3, 10.25, 2.13], [10.27, 1.52, 10.36], [8.16, 6.81, 7.1], [1.52, 1.46, 8.13], [5.32, 4.36, 1.62], [5.32, 3.54, 9.98], [2.98, 5.83, 6.4], [4.2, 6.14, 10.68], [10.98, 8.22, 2.1], [8.48, 8.17, 0.7], [1.72, 8.39, 7.01], [4.5, 10.59, 1.15], [6.91, 9.36, 7.03], [0.86, 9.59, 4.43], [8.64, 4.09, 6.25], [4.61, 1.24, 7.9], [9.25, 6.5, 9.61], [4.43, 7.78, 8.08], [2.52, 4.2, 8.93]]}}, "density": {"method": "The volume that VASP's r²SCAN+rVV10 gave after the learned potential's quench.", "known_error": "It was 4% from the measured density (root mean square) in 45 oxide glasses and dense films.", "g_per_cm3": 2.4}, "thermal_conductivity": {"method": "Calculated by the harmonic theory of Allen and Feldman, in r²SCAN+rVV10 without spin, by our plane-wave PAW DFT code. That relaxed the cell's atoms again at its volume, to 0.003 eV/Å, and found its force constants by perturbation theory, at 500 eV and Γ. They were interpolated to 4×4×4 wavevectors, with the long-ranged forces of the Born charges. A mode's diffusivity sums its couplings to the others by the heat flux, and we gave that sum's delta function a Gaussian's standard deviation of 1.5 meV, which is four spacings of the lower half of the modes. The modes have Bose–Einstein statistics, and the structure is frozen at every temperature. Anharmonicity, the long free paths of sound waves, any electrons' heat and a film's interfaces are left out.", "known_error": "It usually reads low, and it failed its check on films. For about 55 bulk oxide glasses at room temperature, it gave a median 0.8 of the measured value, and 0.65 to 1.1 for eight in ten. About a quarter of those were measured as diffusivities, which we multiplied by our own heat capacities. For 19 oxide and nitride films the median was 0.8 too, but that range was 0.5 to 1.6, and it predicted the changes between one laboratory's films no better than assuming none. In–Zn and In–Ga–Zn oxides read 0.45 to 0.75, and no oxide of Hf or Zr could be checked. Other temperatures are nearly unchecked, and the cold values can be much lower still, as Si₃N₄'s was at 100 K.", "cautions": ["Some of these results are doubtful; see the notes after them."], "at_300_k_w_per_m_k": 0.786, "along_x_y_and_z_at_300_k_w_per_m_k": [0.783, 0.667, 0.906], "by_temperature_w_per_m_k": {"100 K": 0.4, "150 K": 0.547, "200 K": 0.651, "250 K": 0.727, "300 K": 0.786, "400 K": 0.867, "500 K": 0.92, "600 K": 0.956}, "notes_on_the_results": {"cautions": ["In this cell, some interpolated modes away from Γ are imaginary, and are left out."]}}, "dielectric_response": {"method": "Perturbation theory in r²SCAN+rVV10 by our DFT code, on a shifted 2×2×2 mesh, with the ions' part from the harmonic modes at Γ. One soft mode can dominate that part in a cell.", "known_error": "These weren't themselves checked against measurements. In 356 oxide cells both constants were a median 2% above those of a method in VASP, whose static constant erred by about 25% against measured oxides. That one was 1.6 to 1.8 times too high for five of nine films with much La or Zr, and only 0.4 to 0.6 of the four highest measured constants, those of Nb₂O₅, SrTa₂O₆, LaLuO₃ and a bismuth borate.", "electronic_dielectric_constant": 2.28, "static_dielectric_constant": 4.75, "mean_born_charges_e": {"B": 2.29, "Ge": 3.46, "Li": 1.06, "O": -1.61, "Si": 3.21}}, "run_times": ["r²SCAN+rVV10 relaxation, perturbation theory with a field and Allen–Feldman sums in our DFT code (103 atoms): 420 s on 16 vCPUs (AMD EPYC)."]}